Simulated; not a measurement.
{"material": "amorphous SiO₂/largely crystalline HfO₂ with an oxide layer of 75% Ba and 25% Ge", "family": "dipole layers between amorphous silica and largely crystalline hafnia", "design": {"dopant": "Ba", "codopant": "Ge", "share": 25}, "added_cations_1e14_per_cm2": {"Ba": 5.44, "Ge": 1.81}, "method": "Learned potentials made this structure. NEP89 quenched the two films, and PET-MAD relaxed them, and then, with every mass set to 25 u, melted the middle of the stack at 5000 K, held it at 3200 K for 4.5 ps, cooled it to 1400 K in 9 ps and then to 100 K, and relaxed it. r²SCAN at 500 eV (PAW, Γ point, dipole correction) then relaxed it for up to 12 steps, towards 0.12 eV/Å. Atoms tagged 0 stayed where the potentials put them, and those tagged 2 moved as one body. The undoped stacks' and crystalline oxides' values were calculated beforehand in the DFT code, with the same PAW files. A threshold shift is the vacuum step of a blank, which is the same stack with a layer of HfO₂, less this stack's.", "check_against_measurements": "This method missed its check: for six elements, differences between mean shifts were 0.32 V off, where 0.25 was allowed and predicting no change gives 0.44. That supports a large change's direction, and not its size. The other quantities are unchecked. No measured shift was compared for Ba. No measured shift was compared for Ge.", "limits": "There is no silicon channel, gate metal or fixed charge, and the layer was put at the interface by hand. The potentials have no explicit long-range electrostatics. PET-MAD's energies favour large dipoles more than r²SCAN's do, so it probably exaggerates differences between layers. The slab's free faces can set its gap. The melt's height is fixed by an assumed volume for each oxide, which the added thickness mostly repeats.", "note": "This is one small glass. Its step scatters from glass to glass by 0.6 to 1.2 V, depending on the layer, so only the mean of many is a prediction. A state's shares are as the DFT code divides it among the atoms, and another division would give other shares.", "zero_of_the_shifts": "The blank only adds HfO₂ to HfO₂, which should shift nothing, yet its vacuum step lies 0.26 ± 0.05 V from that of the stack with no layer, for an unknown cause. So the zero of these shifts is unsure by about that much, and those from the blank were mostly more negative than the measured ones.", "threshold_shift_of_all_cells_V": {"mean": -1.152, "standard_error": 0.093, "cells": 126, "mean_from_the_stack_with_no_layer": -0.889}, "r2SCAN": {"vacuum_step_hafnia_less_silica_eV": 0.174, "slab_gap_eV": 3.983, "highest_filled_state_shares": {"Si": 0.0, "O": 0.96, "Hf": 0.04, "Ge": 0.0, "Ba": 0.0}, "lowest_empty_state_shares": {"Si": 0.23, "O": 0.7, "Hf": 0.0, "Ge": 0.0, "Ba": 0.07}, "threshold_shift_V": -2.087, "largest_force_left_eV_per_angstrom": 0.058, "dopants": {"Ba": {"effective_coordination_number": 5.49, "oxygen_bond_angstrom": 2.7, "share_of_its_oxygens_on_Si": 0.73, "share_of_its_oxygens_on_Hf": 0.37}, "Ge": {"effective_coordination_number": 4.39, "oxygen_bond_angstrom": 1.793, "share_of_its_oxygens_on_Si": 0.25, "share_of_its_oxygens_on_Hf": 0.5}}, "Si_O_Si_bridges": 41, "oxygens_on_one_Si": 14, "O_O_bonds": 0}, "structure_from_the_learned_potentials": {"cell_angstrom": [10.5, 10.5, 30.0], "elements": "Si Si O O O O Si Si O Si Si Si O O Si O O O O O Si Si Si O Si Si O O Si Si O Si O O O O O Si Si O O O O O O O O O O O Si O Si O O O Si O O O Si O O O O O O O O Si Si O O O O O O O O Hf Hf O Hf Hf O O Hf O O Hf Hf O O O Hf O O O O O O O Hf O O Hf Hf Hf Hf O O Hf Hf O O O Hf Hf O O O O O O Hf O O Hf Hf O O O O Hf O O Hf O O O Hf O Hf O Ge O O Ge O O O Ba O O Ba O Ba O Ba Ba O Ba", "tags": "010100010111011111010101011000001110111100011011101101011010000110011010122222112222222112211212121211111112222112212221112122121212211111221111111111111111111111", "positions_angstrom": [[0.085, 1.847, 6.532], [1.034, 8.1, 9.54], [5.733, 1.923, 9.195], [3.49, 5.125, 11.956], [9.48, 2.924, 5.901], [9.494, 8.159, 6.472], [8.336, 3.964, 6.528], [1.049, 10.022, 12.022], [6.788, 7.422, 6.242], [3.22, 3.527, 11.686], [6.785, 2.207, 10.461], [3.654, 8.988, 13.562], [6.843, 3.628, 5.953], [5.919, 5.994, 12.372], [4.371, 6.064, 12.879], [7.939, 9.033, 16.173], [6.419, 1.076, 11.569], [4.322, 5.639, 14.476], [8.656, 5.58, 6.424], [10.37, 5.699, 18.017], [0.212, 9.227, 6.823], [0.375, 2.537, 11.628], [4.4, 2.756, 8.8], [10.094, 2.599, 13.005], [8.275, 7.118, 6.904], [8.764, 7.101, 10.021], [1.325, 8.92, 10.881], [4.267, 8.167, 5.461], [3.259, 9.254, 6.211], [3.869, 7.798, 8.579], [1.657, 8.867, 6.1], [5.261, 3.991, 6.214], [7.468, 9.717, 12.954], [8.076, 5.863, 10.749], [3.809, 2.546, 12.751], [4.216, 2.88, 5.589], [3.784, 7.57, 12.797], [6.265, 0.335, 13.071], [9.487, 8.668, 16.37], [3.66, 3.261, 10.113], [1.594, 2.156, 5.983], [10.28, 0.24, 6.336], [2.362, 7.375, 9.007], [4.831, 8.06, 9.8], [0.984, 1.017, 11.377], [8.092, 7.309, 8.524], [8.178, 1.725, 9.717], [1.59, 3.598, 11.711], [6.696, 3.709, 11.01], [3.715, 9.208, 7.782], [7.189, 5.037, 11.881], [8.477, 8.501, 10.842], [5.203, 6.975, 6.14], [7.982, 4.697, 13.186], [8.313, 3.641, 8.109], [10.073, 9.744, 12.667], [8.73, 8.805, 12.495], [0.012, 2.103, 8.134], [10.372, 6.974, 9.823], [4.516, 6.73, 7.58], [3.172, 1.799, 6.26], [5.078, 5.465, 5.514], [3.427, 1.845, 7.871], [2.254, 9.798, 13.116], [10.054, 3.225, 10.351], [3.462, 0.288, 5.704], [4.916, 3.97, 7.827], [5.25, 0.43, 17.799], [6.431, 1.24, 14.359], [9.313, 2.744, 9.002], [3.549, 5.057, 15.84], [0.502, 9.185, 8.442], [8.131, 2.59, 20.889], [4.358, 4.296, 22.726], [1.882, 2.541, 24.484], [4.691, 6.046, 24.538], [9.941, 2.539, 24.538], [1.882, 6.043, 24.485], [2.035, 1.004, 17.255], [9.471, 7.81, 19.907], [3.248, 9.543, 23.011], [7.131, 9.544, 24.483], [5.836, 7.792, 24.113], [0.584, 4.288, 24.114], [4.358, 0.794, 22.727], [1.83, 7.794, 22.525], [0.583, 7.789, 24.112], [4.312, 5.876, 17.064], [9.745, 8.543, 17.995], [0.587, 0.789, 24.114], [8.499, 9.542, 23.011], [7.953, 0.715, 18.428], [5.657, 5.776, 20.676], [9.611, 0.79, 22.726], [1.514, 2.35, 18.675], [7.081, 7.789, 22.525], [0.113, 3.013, 17.238], [1.882, 9.541, 24.484], [8.756, 9.53, 20.824], [7.132, 6.044, 24.485], [10.368, 10.008, 16.075], [3.336, 9.424, 20.966], [7.181, 4.377, 20.333], [8.157, 4.149, 18.599], [5.645, 8.288, 16.933], [2.336, 7.835, 20.233], [1.172, 4.736, 20.597], [3.247, 6.045, 23.011], [5.833, 0.792, 24.113], [4.69, 9.542, 24.538], [7.128, 2.541, 24.483], [3.75, 7.963, 17.144], [1.035, 9.868, 17.84], [9.941, 6.04, 24.536], [1.831, 4.292, 22.528], [7.496, 7.839, 19.034], [8.498, 2.539, 23.012], [8.498, 6.04, 23.011], [4.688, 2.546, 24.539], [5.915, 9.654, 19.977], [0.238, 3.097, 20.156], [1.672, 8.222, 16.614], [9.608, 4.288, 22.727], [5.521, 3.862, 19.189], [3.248, 2.544, 23.011], [7.08, 0.791, 22.527], [3.104, 1.73, 19.89], [5.833, 4.293, 24.114], [6.779, 9.55, 17.952], [7.078, 4.294, 22.528], [8.263, 6.156, 20.848], [1.831, 0.794, 22.526], [9.609, 7.791, 22.724], [6.22, 7.695, 20.532], [0.757, 8.897, 19.784], [2.987, 5.921, 20.918], [4.153, 0.144, 19.512], [2.43, 4.184, 19.102], [4.359, 7.794, 22.724], [9.941, 9.54, 24.538], [8.978, 0.945, 20.058], [0.427, 6.534, 20.556], [4.153, 5.365, 19.224], [2.985, 9.352, 18.468], [1.008, 6.616, 16.985], [4.844, 10.006, 13.042], [8.586, 4.354, 15.898], [9.442, 4.287, 17.411], [8.835, 7.447, 13.269], [0.185, 0.785, 19.084], [3.826, 3.524, 16.08], [9.1, 1.534, 14.984], [9.983, 7.179, 15.841], [2.292, 6.726, 18.4], [3.429, 1.341, 14.94], [4.471, 7.443, 19.308], [7.14, 6.604, 15.134], [1.952, 5.562, 15.813], [10.342, 5.293, 13.65], [6.258, 2.719, 17.085], [3.716, 8.839, 15.151], [6.444, 9.682, 9.431]]}, "structure_after_r2SCAN": {"cell_angstrom": [10.5, 10.5, 30.0], "elements": "Si Si O O O O Si Si O Si Si Si O O Si O O O O O Si Si Si O Si Si O O Si Si O Si O O O O O Si Si O O O O O O O O O O O Si O Si O O O Si O O O Si O O O O O O O O Si Si O O O O O O O O Hf Hf O Hf Hf O O Hf O O Hf Hf O O O Hf O O O O O O O Hf O O Hf Hf Hf Hf O O Hf Hf O O O Hf Hf O O O O O O Hf O O Hf Hf O O O O Hf O O Hf O O O Hf O Hf O Ge O O Ge O O O Ba O O Ba O Ba O Ba Ba O Ba", "tags": "010100010111011111010101011000001110111100011011101101011010000110011010122222112222222112211212121211111112222112212221112122121212211111221111111111111111111111", "positions_angstrom": [[0.085, 1.847, 6.532], [1.059, 8.116, 9.531], [5.733, 1.923, 9.195], [3.472, 5.313, 11.738], [9.48, 2.924, 5.901], [9.494, 8.159, 6.472], [8.336, 3.964, 6.528], [1.112, 10.127, 11.933], [6.788, 7.422, 6.242], [3.259, 3.692, 11.608], [6.826, 2.301, 10.392], [3.783, 9.162, 13.306], [6.843, 3.628, 5.953], [5.948, 6.172, 11.997], [4.439, 6.252, 12.584], [8.281, 9.299, 15.811], [6.549, 1.26, 11.571], [4.516, 5.821, 14.166], [8.656, 5.58, 6.424], [10.708, 5.954, 17.726], [0.212, 9.227, 6.823], [0.42, 2.596, 11.556], [4.4, 2.756, 8.8], [10.085, 2.629, 12.893], [8.275, 7.118, 6.904], [8.841, 7.132, 9.978], [1.355, 8.955, 10.855], [4.267, 8.167, 5.461], [3.259, 9.254, 6.211], [3.869, 7.798, 8.579], [1.657, 8.867, 6.1], [5.261, 3.991, 6.214], [7.521, 9.756, 12.766], [8.233, 5.879, 10.724], [4.003, 2.816, 12.662], [4.216, 2.88, 5.589], [3.841, 7.753, 12.534], [6.393, 0.422, 12.979], [9.818, 8.89, 16.014], [3.61, 3.308, 10.049], [1.594, 2.156, 5.983], [10.28, 0.24, 6.336], [2.362, 7.375, 9.007], [4.811, 8.038, 9.812], [1.037, 1.096, 11.239], [8.092, 7.309, 8.524], [8.204, 1.728, 9.686], [1.632, 3.652, 11.733], [6.731, 3.831, 10.815], [3.715, 9.208, 7.782], [7.189, 5.122, 11.753], [8.608, 8.568, 10.742], [5.203, 6.975, 6.14], [7.844, 4.768, 13.124], [8.313, 3.641, 8.109], [10.145, 9.857, 12.594], [8.836, 8.891, 12.387], [0.012, 2.103, 8.134], [10.435, 6.962, 9.779], [4.516, 6.73, 7.58], [3.172, 1.799, 6.26], [5.078, 5.465, 5.514], [3.427, 1.845, 7.871], [2.366, 9.975, 12.971], [10.091, 3.295, 10.297], [3.462, 0.288, 5.704], [4.916, 3.97, 7.827], [5.57, 0.795, 17.418], [6.547, 1.252, 14.309], [9.313, 2.744, 9.002], [3.791, 5.276, 15.553], [0.502, 9.185, 8.442], [8.437, 2.94, 20.489], [4.689, 4.658, 22.322], [2.212, 2.903, 24.079], [5.021, 6.408, 24.133], [10.271, 2.9, 24.134], [2.212, 6.405, 24.08], [2.317, 1.3, 16.899], [9.78, 8.144, 19.564], [3.578, 9.904, 22.606], [7.461, 9.906, 24.078], [6.166, 8.154, 23.708], [0.915, 4.65, 23.709], [4.689, 1.156, 22.322], [2.161, 8.155, 22.121], [0.914, 8.151, 23.708], [4.632, 6.131, 16.711], [10.076, 8.796, 17.635], [0.917, 1.151, 23.709], [8.829, 9.904, 22.606], [8.318, 1.065, 17.991], [5.966, 6.12, 20.302], [9.941, 1.152, 22.321], [1.824, 2.652, 18.309], [7.411, 8.151, 22.121], [0.362, 3.277, 16.895], [2.212, 9.903, 24.079], [9.089, 9.906, 20.418], [7.463, 6.406, 24.081], [10.712, 10.222, 15.712], [3.677, 9.759, 20.566], [7.472, 4.712, 19.968], [8.419, 4.51, 18.227], [5.944, 8.618, 16.62], [2.654, 8.161, 19.883], [1.454, 5.062, 20.197], [3.578, 6.407, 22.606], [6.164, 1.154, 23.709], [5.02, 9.904, 24.133], [7.459, 2.903, 24.078], [4.047, 8.226, 16.841], [1.352, 10.143, 17.491], [10.272, 6.402, 24.131], [2.161, 4.654, 22.123], [7.81, 8.181, 18.66], [8.828, 2.901, 22.607], [8.828, 6.402, 22.606], [5.018, 2.907, 24.134], [6.237, 9.99, 19.566], [0.531, 3.4, 19.779], [2.0, 8.477, 16.268], [9.939, 4.65, 22.322], [5.806, 4.155, 18.866], [3.578, 2.906, 22.606], [7.411, 1.153, 22.122], [3.414, 2.06, 19.515], [6.163, 4.655, 23.71], [7.093, 9.901, 17.581], [7.408, 4.655, 22.123], [8.57, 6.506, 20.455], [2.161, 1.156, 22.121], [9.939, 8.153, 22.319], [6.524, 8.033, 20.15], [1.083, 9.204, 19.41], [3.292, 6.24, 20.537], [4.471, 0.486, 19.124], [2.73, 4.492, 18.729], [4.69, 8.156, 22.32], [10.271, 9.901, 24.133], [9.314, 1.313, 19.659], [0.732, 6.865, 20.222], [4.45, 5.664, 18.887], [3.319, 9.685, 18.076], [1.312, 6.883, 16.658], [4.954, 10.166, 12.724], [8.87, 4.667, 15.595], [9.744, 4.591, 17.092], [8.925, 7.522, 13.134], [0.522, 1.075, 18.722], [4.067, 3.753, 15.851], [9.253, 1.658, 14.975], [10.318, 7.397, 15.525], [2.603, 7.011, 18.064], [3.751, 1.492, 14.779], [4.771, 7.751, 18.936], [7.249, 6.84, 15.006], [2.21, 5.767, 15.535], [10.347, 5.345, 13.475], [6.509, 3.102, 16.721], [4.028, 9.028, 14.867], [6.403, 9.693, 9.677]]}, "run_times": ["melt and quench of 2 cells with the learned potential PET-MAD, 64 runs (162 atoms): 2,371 to 5,927 s each on 4 vCPUs (AMD EPYC, Intel Xeon).", "r²SCAN relaxation, 126 runs (162 atoms): 121 to 983 s each on 16 vCPUs (AMD EPYC, Intel Xeon).", "HSE06 single point, 4 runs (162 atoms): 377 to 1,024 s each on 16 vCPUs (AMD EPYC, Intel Xeon).", "r²SCAN relaxation (162 atoms): 635 s on 16 vCPUs (AMD EPYC)."]}